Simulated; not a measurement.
{"formula": "AgRuF5", "space_group": "C2/c", "property": "electric field gradients and quadrupole couplings", "method": {"name": "r²SCAN", "program": "dft", "known_error": "In our tests on 74 crystals, none a known magnet or with a U, 83 quadrupole couplings lay typically 10% from the measured ones, but small ones can be far off, and in four salts with nearly degenerate d orbitals Fe's Mössbauer splittings were mostly 1.6 to 3 times too large."}, "notes": ["The gradients are for atoms at rest. Vzz is the tensor's principal value of largest size. A coupling is the size of eQVzz/h, for the isotope's tabulated quadrupole moment Q (Stone, IAEA, INDC(NDS)-0833, 2021). A site's number counts its element's sites in the structure's order.", "The gradients are those of the magnetic state, whose order, uneven filling of the orbitals or slight distortion can give a site a gradient or an asymmetry that the structure's symmetry forbids. Where it makes a site's atoms differ, the largest is given. An NQR line leaves out the hyperfine field of that order, which would split it.", "The remaining notes are on the crystal's structure and ground state.", "r²SCAN can choose the wrong magnetic order, or give one to a crystal that really has none."], "caution": "The crystal's structure or ground state is in some doubt; see the notes after the results.", "values": {"sites": {"Ag": {"Vzz_1e21_V_per_m2": 1.5, "asymmetry": 0.29}, "Ru": {"Vzz_1e21_V_per_m2": -14.5, "asymmetry": 0.61, "Vzz_axis": "towards a neighbouring F", "isotope": "101Ru", "quadrupole_coupling_size_MHz": 161, "highest_NQR_line_MHz": 45.5}, "F1": {"Vzz_1e21_V_per_m2": 16.3, "asymmetry": 0.3}, "F2": {"Vzz_1e21_V_per_m2": 14.7, "asymmetry": 0.09}, "F3": {"Vzz_1e21_V_per_m2": 13.5, "asymmetry": 0.14}}}, "structure": {"cell": {"a": 9.015, "b": 6.755, "c": 7.583, "beta": 111.43}, "sites": [["Ag", "4e", 0, 0.4711, 0.25], ["Ru", "4a", 0, 0, 0], ["F", "4e", 0, 0.0874, 0.25], ["F", "8f", 0.0519, 0.2776, 0.9847], ["F", "8f", 0.2158, 0.0645, 0.6117]], "relaxed_in": "r²SCAN", "starting_structure": "a calculated one from the Alexandria database"}, "ground_state": {"method": "r²SCAN", "program": "dft", "energy_above_hull_meV_per_atom": 15, "magnetic_order": "antiferromagnetic"}, "notes_on_the_results": {"notes": ["By Löwdin's projections, Ru's d orbitals hold 5.88 electrons, and dxy + dx²−y² − (dxz + dyz)/2 − dz² is −0.38, with z along the axis of Vzz. These counts move charge from anions to cations, so they compare only between sites with like neighbours, and to about 0.03 electron. A positive imbalance makes Vzz more positive, but uneven p orbitals, which aren't counted, often outweigh it.", "The remaining notes are on the crystal's structure and ground state.", "The crystal lies 15 meV per atom above another structure of this formula, one built by analogy with a form of AgGeF₅, in space group C2/c too but with its atoms arranged differently.", "Without a U, the gap in r²SCAN of a compound with moments on an open d shell can be several times too narrow.", "The ground state leaves out spin–orbit coupling, which is strong on Ru, and can change or remove the moments, and with them the order and any gap."]}, "run_times": {"this_property": ["r²SCAN single point with electric field gradients (14 atoms, 192 k-points, spin-polarised): 27 s on 16 vCPUs (AMD EPYC).", "r²SCAN single point (14 atoms, 192 k-points, spin-polarised): 36 s on 16 vCPUs (AMD EPYC).", "Together these used 17 vCPU-minutes."]}}